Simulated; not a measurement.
{"property": "formation energy and charge levels of a defect in a 2D semiconductor or insulator", "host": "monolayer phosphorene (black phosphorus)", "formula": "P", "defect": "Hf on a site of P", "symbol": "Hf_P", "series": ["Atoms on a site of P, in monolayer phosphorene, with what is put in changing", "Monolayers with Hf on the site of an atom, with the host changing"], "method": "Plane-wave PAW DFT in our DFT code, on a free-standing monolayer that repeats only in its plane, with no symmetry and no vibrations. r²SCAN+rVV10 made 77 rough relaxations in a cell of 48 sites at one k-point, from different sites, remade bonds, random moves and net spins, and from the lowest neutral shapes among 120 relaxations in a learned potential. The search had no starts from the learned potential PET-MAD. In 3,051 other cases its starts gave a neutral form over 0.1 eV (4% of a typical gap) below the other first starts' in 1.0%, and such a form of another defect in 2.4%. That test covered only neutral states. r²SCAN+rVV10 relaxed the lowest few at each charge in the main cell of 144 sites at Γ, and HSE06, which has no dispersion here, relaxed the lowest few of those, and each charge's shape at the next. r²SCAN+rVV10 also tried HSE06's lowest. rev-vdW-DF2 relaxed only r²SCAN+rVV10's lowest, or failing that HSE06's. Each of these three functionals has its own lattice, which is held. Forces were brought under 0.025 eV/Å. The charges from −2 to +2 were tried. The screened hybrid is a single point on HSE06's structure. It is r²SCAN with a share of exact exchange that follows the sheet's calculated screening, from 7% at short range to 100% at long range. Spin–orbit coupling is only in the values that name it, which are single points with any moment along the normal. Each listed charge's lowest state in the main cell was tested by our DFT code's search for lower electronic states. A charged cell is corrected to a lone defect by our own form of the dielectric-slab correction (after Komsa and others, Phys. Rev. X 4, 031044), with r²SCAN+rVV10's static polarisabilities and the far atoms' potentials.", "lab_check_and_known_error": "This kind missed its lab check for levels, sites and ionisation energies, and passed it for the type of doping. The levels were measured by tunnelling in Mo and W dichalcogenides on substrates, while these sheets are free, and are themselves uncertain by 0.1 to 0.35 eV. With spin–orbit shifts added, HSE06's one-electron levels missed 21 measured depths by 0.30 eV on average (14% of the gap, against a mark of 10%), mostly by being shallower, and ordered 87% of clearly different pairs rightly. Its charge transition levels missed 12 by 0.29 eV (15%), the screened hybrid's by 0.27 (14%), and both ordered only 55% rightly. HSE06 had the measured type of doping in 24 of 26 cases, and the site, shape or spin in 10 of 14, some of them measured on thicker crystals, and two hosts' ionisation energies missed by 3% on average. Before doubtful measurements were set aside those were 25 of 29, 10 of 15 and, for three hosts, 6%. No formation energy was checked against a measurement. In r²SCAN+rVV10, and mostly in Mo and W dichalcogenides, a cell about twice as large moved formation energies and levels by 0.02 eV on average (under 1% of the mean energy or gap), though a shallow carrier's can move by 0.2. In that functional VASP repeated 49 formation energies to 0.02 eV on average (0.7% of their mean size), and 99 levels to under 0.01 eV (0.3% of the gap). In 59 cases from across this kind, a search with three times the starts found an HSE06 state that was over 0.1 eV lower (4% of a typical gap) at 10 of 195 charges, by up to 0.85 eV, though at none in a Mo or W dichalcogenide.", "definitions": "A defect counts as named while its guests stay near their sites and no other atom leaves its own by most of a bond. Other defects of the same atoms, such as swaps, weren't searched in full. Charge transition levels are thermodynamic, between the lowest shapes and spins found at each charge, and include the weakly screened energy of charging a sheet in vacuum. Of the band gaps, only the screened hybrid's and G₀W₀'s have that energy too, so a level just beyond another method's edge (a negative depth) can be inside a free sheet's gap. The screened hybrid's depths can be a few tenths of an eV too large, as its gap is mostly wider than G₀W₀'s and lacks spin–orbit coupling. A substrate or a dielectric would narrow the gap, and make donors and acceptors shallower. A carrier spreads over the cell if its mean weight on the outer half of the atoms is over 60% of that on all. A charge that is only such a carrier isn't counted, and a method that doesn't hold a charge has no value for its levels. A defect that is positive at mid-gap acts as a donor, and one that is negative as an acceptor, while a neutral one may still be a deep trap. There two charges are given where a level lies within 0.1 eV, and a neutral defect's spread carrier counts as given up. The screening length is 2π times the in-plane polarisability. One-electron levels are Kohn–Sham eigenvalues above that method's valence band, aligned by the far atoms with no charge correction. They're among the ten bands on either side of the last filled one, less those that spread over the cell. Without spin or spin–orbit coupling each holds two electrons. HSE06's solid reservoirs have r²SCAN+rVV10's cells, which are scaled to its own minimum unless they hold layers, chains or molecules. In a limit that is rich in one of the host's elements, the monolayer sets the other's, and no further compound is considered. A method in which the monolayer is unstable against its elements has no such limits. Heights count from the bent sheet, and nearest atoms are in Å from the defect's middle, with z along the normal. Moments are Hirshfeld's. A small v is a vacancy.", "notes": ["At the charge +2, r²SCAN+rVV10 didn't hold a further hole at the defect.", "At the charge -2, r²SCAN+rVV10 didn't hold a further electron at the defect."], "host_values": {"lattice_constants_Å": {"HSE06": [3.284, 4.583], "r²SCAN+rVV10": [3.288, 4.587], "rev-vdW-DF2": [3.309, 4.541]}, "bonds_in_HSE06_Å": {"P–P": [2.2, 2.23]}, "band_gap_eV": {"HSE06": 1.6, "screened hybrid": 2.15, "r²SCAN+rVV10": 1.03, "rev-vdW-DF2": 0.78, "r²SCAN+rVV10 with spin–orbit coupling": 1.03, "G₀W₀ from r²SCAN, on HSE06's structure": 2.18}, "valence_band_from_the_vacuum_eV": {"HSE06": -5.46, "screened hybrid": -5.76, "r²SCAN+rVV10": -5.2, "rev-vdW-DF2": -5.16, "r²SCAN+rVV10 with spin–orbit coupling": -5.2}, "static_screening_length_in_r²SCAN+rVV10_Å": 32.4}, "formation_energy_when_neutral_eV": {"from hcp Hf and black P": {"HSE06": 0.36, "r²SCAN+rVV10": 0.28, "rev-vdW-DF2": 0.29}, "with P from the monolayer itself": {"HSE06": 0.37, "r²SCAN+rVV10": 0.37, "rev-vdW-DF2": 0.39}}, "charge_with_the_Fermi_level_at_mid_gap": {"HSE06": "0", "screened hybrid": "0", "r²SCAN+rVV10": "0", "rev-vdW-DF2": "0"}, "charges_stable_within_the_gap": {"HSE06": [1, 0, -1], "screened hybrid": [1, 0, -1]}, "charge_transition_levels": [{"transition": "(+1/0)", "from_the_vacuum_eV": {"HSE06": -5.17, "screened hybrid": -5.21, "r²SCAN+rVV10": -5.17, "rev-vdW-DF2": -5.15, "r²SCAN+rVV10 with spin–orbit coupling": -5.18}, "above_the_valence_band_eV": {"HSE06": 0.29, "screened hybrid": 0.55, "r²SCAN+rVV10": 0.02, "rev-vdW-DF2": 0.0, "r²SCAN+rVV10 with spin–orbit coupling": 0.02}, "below_the_conduction_band_eV": {"HSE06": 1.3, "screened hybrid": 1.6, "r²SCAN+rVV10": 1.01, "rev-vdW-DF2": 0.78, "r²SCAN+rVV10 with spin–orbit coupling": 1.02}}, {"transition": "(0/-1)", "from_the_vacuum_eV": {"HSE06": -4.04, "screened hybrid": -4.08, "r²SCAN+rVV10": -4.12, "rev-vdW-DF2": -4.25, "r²SCAN+rVV10 with spin–orbit coupling": -4.12}, "above_the_valence_band_eV": {"HSE06": 1.42, "screened hybrid": 1.68, "r²SCAN+rVV10": 1.08, "rev-vdW-DF2": 0.91, "r²SCAN+rVV10 with spin–orbit coupling": 1.07}, "below_the_conduction_band_eV": {"HSE06": 0.17, "screened hybrid": 0.47, "r²SCAN+rVV10": -0.04, "rev-vdW-DF2": -0.13, "r²SCAN+rVV10 with spin–orbit coupling": -0.04}}], "agreement_of_the_methods": "HSE06, r²SCAN+rVV10 and rev-vdW-DF2 agree on the sign of the formation energy from the elements, and span 0.08 eV, or 22% of the largest. HSE06, screened hybrid, r²SCAN+rVV10 and rev-vdW-DF2 agree on its charge at mid-gap. From the vacuum, the 4 functionals' (+1/0) levels span 0.06 eV, or 4% of HSE06's gap. From the vacuum, the 4 functionals' (0/-1) levels span 0.21 eV, or 13% of HSE06's gap.", "states": [{"charge": 1, "method": "HSE06", "net_spin_μB": 0, "structure": "One Hf lies 0.09 Å inwards and 0.76 Å sideways from a site of P, with 8 P at 2.47, 2.52, 2.62, 2.68, 2.88, 2.96, 3.00 and 3.31 Å. The sheet bends by 0.5 Å across the cell.", "Bader_charges_e": ["Hf +1.84"], "one_electron_levels_in_the_gap_eV": {"HSE06": ["1.12: empty, 74% on P, 26% on Hf", "1.41: empty, 81% on P, 19% on Hf", "1.56 (×2): empty, 90% on P, 10% on Hf"], "r²SCAN+rVV10 with spin–orbit coupling": ["0.67 (×2): empty", "0.93 (×2): empty"]}, "charge_correction_eV": 0.62, "nearest_atoms": ["Hf 0.00 0.00 0.50", "P -1.91 1.75 0.84", "P 1.30 2.16 0.59", "P -0.35 -0.21 -1.94", "P 1.20 -2.39 0.52", "P 2.81 0.60 0.48", "P -1.91 -2.26 0.60", "P 1.29 -1.68 -1.63", "P -2.04 -1.62 -1.54", "P -3.68 0.51 0.68"], "next_states_found": [{"higher_by_eV": {"HSE06": 0.09}, "net_spin_μB": 0, "structure": "One Hf lies 0.12 Å inwards and 0.70 Å sideways from a site of P, with 8 P at 2.45, 2.56 (×2), 2.77 (×2), 3.07 (×2) and 3.37 Å. The sheet bends by 0.4 Å across the cell."}]}, {"charge": 0, "method": "HSE06", "net_spin_μB": 1, "structure": "One Hf lies 0.17 Å inwards and 0.74 Å sideways from a site of P, with 7 P at 2.47, 2.59 (×2), 2.68 (×2) and 3.02 (×2) Å. The sheet bends by 0.5 Å across the cell.", "largest_moments_μB": ["Hf 0.41", "P 0.07", "P 0.07", "P 0.07"], "Bader_charges_e": ["Hf +1.75"], "one_electron_levels_in_the_gap_eV": {"HSE06": ["0.40: up, filled, 68% on P, 32% on Hf", "1.33: down, empty, 80% on P, 20% on Hf"], "r²SCAN+rVV10 with spin–orbit coupling": ["0.28: filled", "0.84: empty"]}, "nearest_atoms": ["Hf 0.00 0.00 0.45", "P 1.67 1.94 0.84", "P -1.68 1.94 0.84", "P 0.00 -0.11 -2.01", "P 1.49 -2.23 0.58", "P -1.50 -2.23 0.58", "P 1.65 -1.53 -1.56", "P -1.65 -1.53 -1.56", "P 3.37 0.62 0.64", "P -3.37 0.62 0.64"]}, {"charge": -1, "method": "HSE06", "net_spin_μB": 0, "structure": "One Hf lies 0.23 Å inwards and 0.73 Å sideways from a site of P, with 7 P at 2.47, 2.58 (×2), 2.61 (×2) and 2.94 (×2) Å. The sheet bends by 0.5 Å across the cell.", "Bader_charges_e": ["Hf +1.72"], "one_electron_levels_in_the_gap_eV": {"HSE06": ["0.79: filled, 79% on P, 21% on Hf"], "r²SCAN+rVV10 with spin–orbit coupling": ["0.60 (×2): filled"]}, "charge_correction_eV": 0.59, "nearest_atoms": ["Hf 0.00 0.00 0.44", "P -1.70 1.93 0.87", "P 1.70 1.93 0.87", "P 0.00 -0.13 -2.03", "P 1.36 -2.18 0.66", "P -1.36 -2.18 0.66", "P -1.63 -1.53 -1.47", "P 1.63 -1.53 -1.47", "P 3.39 0.62 0.67", "P -3.39 0.63 0.67"]}], "lowest_neutral_shapes_of_the_search": [{"method": "r²SCAN+rVV10, roughly, in the small cell", "above_the_lowest_eV": 0.0, "net_spin_μB": 1, "structure": "One Hf lies 0.19 Å inwards and 0.73 Å sideways from a site of P, with 7 P at 2.46, 2.58 (×2), 2.71 (×2) and 3.01 (×2) Å. The sheet bends by 0.2 Å across the cell."}, {"method": "r²SCAN+rVV10, roughly, in the small cell", "above_the_lowest_eV": 0.7, "net_spin_μB": 1, "structure": "One P lies 1.15 Å outwards and 0.18 Å sideways from a site of P, with 2 P at 2.20 and 2.39 Å and 1 Hf at 2.51 Å. One Hf lies 0.88 Å inwards and 0.72 Å sideways from a site of P, with 9 P at 2.51, 2.62, 2.64, 2.73 (×2), 2.81, 2.93, 2.99 and 3.09 Å. Those two sites are 2.26 Å apart. The sheet bends by 0.2 Å across the cell."}, {"method": "r²SCAN+rVV10, roughly, in the small cell", "above_the_lowest_eV": 1.16, "net_spin_μB": 1, "structure": "One P lies 0.46 Å outwards and 1.10 Å sideways from a site of P, with 2 P at 2.27 and 2.32 Å and 1 Hf at 2.55 Å. From it, that site's other neighbours are 1 P at 3.48 Å. One Hf lies 0.29 Å inwards and 1.01 Å sideways from a site of P, with 8 P at 2.48, 2.55, 2.59, 2.65, 2.70, 2.92, 3.06 and 3.29 Å. From it, that site's other neighbours are 1 P at 3.52 Å. Those two sites are 2.21 Å apart, in one plane of atoms. Of the host's atoms, these have drawn apart: P–P from 2.21 to 2.77 Å. The sheet bends by 0.4 Å across the cell."}], "run_times": ["r²SCAN+rVV10 single point in our DFT code (48 atoms): 12 s on 4 vCPUs (AMD EPYC).", "r²SCAN+rVV10 rough relaxations of the search, up to eight in turn, in our DFT code, 16 runs (48 atoms): 59 to 1,169 s each on 4 vCPUs (AMD EPYC 9755).", "relaxations with a learned potential, and not DFT (48 atoms): 7 s on one shared H100.", "r²SCAN+rVV10 single point in our DFT code, 5 runs (144 atoms): 32 to 171 s each on 16 vCPUs (AMD EPYC, AMD EPYC 9755, Intel Xeon 6975P-C).", "r²SCAN+rVV10 relaxation in our DFT code, 11 runs (144 atoms): 127 to 591 s each on 16 vCPUs (AMD EPYC 9755, Intel Xeon 6975P-C).", "HSE06 single point in our DFT code (144 atoms): 13 s on one H200.", "HSE06 relaxation in our DFT code, 7 runs (144 atoms): 14 to 37 s each on one H100.", "HSE06 search for a lower electronic state in our DFT code, 4 runs (144 atoms): 29 to 53 s each on one H100.", "r²SCAN+rVV10 search for a lower electronic state in our DFT code, 3 runs (144 atoms): 290 to 508 s each on 16 vCPUs (AMD EPYC 9755, Intel Xeon Platinum 8488C).", "screened hybrid single point in our DFT code (144 atoms): 35 s on one H200.", "screened hybrid single point with a search for a lower electronic state in our DFT code, 3 runs (144 atoms): 44 to 100 s each on one H100.", "rev-vdW-DF2 single point in our DFT code (144 atoms): 20 s on 16 vCPUs (AMD EPYC).", "rev-vdW-DF2 relaxation with a search for a lower electronic state in our DFT code, 3 runs (144 atoms): 107 to 389 s each on 16 vCPUs (AMD EPYC 9755, Intel Xeon 6975P-C).", "r²SCAN+rVV10 spin–orbit single point in our DFT code (144 atoms): 10 s on one H100.", "r²SCAN+rVV10 spin–orbit single point with a search for a lower electronic state in our DFT code, 3 runs (144 atoms): 16 to 27 s each on one H100."]}